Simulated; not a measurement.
{"step": "cyclo[CCH(O)CH2CH2CCHCH2CH]* → cyclo[CCH(O)CH2CH2CCHCHCH]* + H*", "face": "Rh(211)", "about": "Part of a network of reactions for the thermal atomic layer deposition of Rh on itself. The slab was cut from the crystal at rev-vdW-DF2's lattice (a = 3.811 Å), and is 8.4 Å thick, with its lowest 50% of atoms held. It has (111) terraces three atoms wide, between (100) steps. In rev-vdW-DF2's tests of this slab with Cl, CO and an adatom, a finer k-mesh than the energies' moved an energy of adsorption by up to 0.02 eV (1.3%), a wider cell (where the site was the same) by 0.006 eV (0.4%), and more held layers by 0.03 eV (1.7%), where the percentages are of those energies' mean size. The clean slab has no moment in rev-vdW-DF2, but r²SCAN+rVV10 has a magnetic state that is 2 meV an atom lower, which isn't used.", "method": "Plane-wave PAW DFT in our DFT code. rev-vdW-DF2 made the structures and vibrations, from starts that learned potentials proposed, and r²SCAN+rVV10, optB88-vdW and RPBE are single points on those structures. optB88-vdW is close kin to rev-vdW-DF2, so their agreement shows little, and RPBE has no dispersion, so it binds large fragments too weakly. A star marks what is adsorbed. Each fragment is alone in its cell on a clean face, where a film that grows is crowded and rough. Energies are electronic, with no zero-point energy unless they say so. The slab is Rh72, with its lowest 36 atoms held, in a cell of 1.07 nm² by 25 Å, with a dipole correction. Its k-mesh is 2×2 shifted for structures and 3×3 for energies, which are extrapolated from a Gaussian smearing of 0.2 eV. Each energy had a search for lower electronic states. rev-vdW-DF2's also tested for a magnet, and the other methods have spin only where it found one. Wavenumbers are with the slab held still, so by the reduced mass the stretch of a bond to one of its atoms is too low, by up to about half where that atom is much the lighter. Reactants and products are each at their lowest found, and apart, from runs that aren't among those timed here. Atoms count as bonded within 1.22 times the sum of their covalent radii plus 0.1 Å, and hollows of different stacking aren't told apart.", "search": "The learned potential PET-MAD began 18 scans and 40 guesses with the bonds half made, and refined the lowest, which it also tried at 24 other places. Another learned potential climbed from 32 copies of the lowest tops. DFT tried 3 of the lowest paths, and a lower one may exist. Moves between sites and conformers are taken to be faster than the step. One calculator jumped between all these structures, which is the likely cause of any warning on its trajectory's energy.", "known_errors": ["Against 15 barriers of small molecules on Ru, Rh, Ir and NiAl, derived from measurements (three are those of functionals that match molecular beams, one of them RPBE), the mean absolute error was 0.41 eV (46% of the mean size) in rev-vdW-DF2, 0.50 (55%) in r²SCAN+rVV10, 0.35 (39%) in optB88-vdW and 0.16 (18%) in RPBE. On average rev-vdW-DF2 put the 7 from the gas 0.56 eV (77%) too low, the 5 splittings on the surface 0.29 eV (31%) too low and the 3 recombinations 0.28 eV (22%) too high. In rev-vdW-DF2, 29 differences between them of over 0.2 eV (0.87 on average) were 58% off, and 86% had the right sign. So rev-vdW-DF2 missed our pass mark (0.2 eV and 25%, with differences under 50% off and 85% right in sign). RPBE met it. Trends between faces are barely tested. No measured case had a halogen, a precursor or a large ligand, or was on Mo or a silicide.", "A random 162 steps were searched again on PET-MAD alone, about three times as hard and from another seed. In rev-vdW-DF2 its top was over 0.1 eV lower (about 14% of a typical barrier) in 24, and that much higher in 11. Only 10 of the lower ones were converged saddles that lead to the products, and those were at most 0.5 eV lower.", "As a test of the program alone, VASP made r²SCAN+rVV10 single points on the same structures for 1099 steps of smaller fragments without spin. Its barriers differed from our DFT code's by a mean 0.004 eV (0.6% of their mean size), and by at most 0.03."], "outcome": "The top is a saddle that was converged on DFT's forces, with a negative curvature along its mode. DFT relaxations from its two sides gave the structures before and after it. Those could stop at 0.05 eV/Å, so either may be a shelf and no true minimum.", "top_above_the_reactants_eV": {"rev-vdW-DF2": 0.48, "r²SCAN+rVV10": 0.45, "optB88-vdW": 0.55, "RPBE": 0.53, "range": "0.10 eV, 20% of their mean size (0.10 eV without RPBE)"}, "reaction_energy_eV": {"rev-vdW-DF2": -0.64, "r²SCAN+rVV10": -0.74, "optB88-vdW": -0.58, "RPBE": -0.57, "range": "0.17 eV, 27% of their mean size (0.16 eV without RPBE)", "signs": "agree"}, "rates": {"about": "By transition-state theory, at kT/h over the highest in free energy of the top and the two sides, with no tunnelling, diffusion or count of equivalent paths. Where two fragments meet, a constant is per site, and is to be multiplied by both coverages. The adsorbate's atoms vibrate harmonically on a rigid slab, with imaginary modes and those under 50 cm⁻¹ raised to that, which understates the entropy of what is loosely bound.", "°C": [200, 300, 400], "forward": {"rev-vdW-DF2_zero_point_change_to_the_top_eV": -0.11, "rev-vdW-DF2_prefactor_over_the_top_at_300_°C_per_s": "8.0e+12", "log10_rate_constant_per_s": {"rev-vdW-DF2": [8.8, 9.6, 10.1], "r²SCAN+rVV10": [9.2, 9.8, 10.3], "optB88-vdW": [8.1, 9.0, 9.6], "RPBE": [8.3, 9.2, 9.7], "range": [1.1, 0.8, 0.7], "range_without_RPBE": [1.1, 0.8, 0.7]}}, "backward": {"rev-vdW-DF2_zero_point_change_to_the_top_eV": 0.02, "rev-vdW-DF2_prefactor_over_the_top_at_300_°C_per_s": "4.0e+12", "log10_rate_constant_per_s": {"rev-vdW-DF2": [0.4, 2.5, 4.0], "r²SCAN+rVV10": [-0.3, 2.0, 3.5], "optB88-vdW": [0.3, 2.5, 4.0], "RPBE": [0.6, 2.7, 4.2], "range": [0.9, 0.7, 0.7], "range_without_RPBE": [0.7, 0.5, 0.5]}}}, "in_rev-vdW-DF2": {"apart": {"cyclo[CCH(O)CH2CH2CCHCH2CH]*": "O to 2 Rh; C to 2 Rh (×2); C to 1 Rh (×2)", "H*": "H to 2 Rh", "cyclo[CCH(O)CH2CH2CCHCHCH]*": "O to 2 Rh; C to 2 Rh (×2); C to 1 Rh (×3)"}, "along_the_path": {"before": {"eV_against_the_top_on_the_structures_mesh": -0.49, "parting_C7–H9_Å": 1.1, "bonded": "O to 2 Rh; C to 2 Rh (×2); C to 1 Rh (×2)"}, "top": {"eV_against_the_top_on_the_structures_mesh": 0.0, "parting_C7–H9_Å": 1.21, "bonded": "O to 2 Rh; C to 2 Rh (×2); C to 1 Rh (×3); H to 1 Rh"}, "after": {"eV_against_the_top_on_the_structures_mesh": -1.02, "parting_C7–H9_Å": 2.84, "bonded": "O to 2 Rh; C to 2 Rh (×2); C to 1 Rh (×3); H to 2 Rh"}}, "at_the_top": {"bonds_to_the_slab_Å": {"O1–Rh(s)": [2.06, 2.09], "C4–Rh(s)": [2.06, 2.08], "C5–Rh(s)": [2.09], "C7–Rh(s)": [2.38], "H9–Rh(s)": [2.0], "C10–Rh(s)": [2.11], "C12–Rh(s)": [2.06, 2.06]}, "own_bonds_Å": {"O1–C2": 1.44, "C2–C4": 1.54, "C4–C5": 1.49, "C5–C7": 1.53, "C7–H9": 1.21, "C7–C10": 1.51, "C10–C12": 1.46, "C12–C13": 1.52, "C2–C16": 1.53, "C13–C16": 1.54}, "bader_charge_e": -0.85, "bader_charges_e": {"O1": -0.93, "C2": 0.47, "C4": -0.19, "C5": -0.09, "C7": -0.05, "C10": -0.11, "C12": -0.18, "C13": 0.04, "C16": 0.03}, "work_function_eV": {"clean": 5.15, "with_it": 4.23}, "d_band_centre_of_the_bonded_atoms_when_clean_eV": -1.71, "largest_move_of_a_slab_atom_Å": 0.21, "wavenumbers_cm-1": "311i 134 168 188 199 217 308 345 360 395 398 468 472 504 537 575 592 657 729 790 805 828 839 897 906 911 944 986 1006 1014 1058 1075 1119 1156 1175 1184 1249 1253 1269 1282 1286 1305 1339 1391 1413 1748 2835 2861 2891 2892 2930 2933 2942 2960", "structure_Å": "O1 0.00 0.00 1.39; C2 0.96 1.03 1.73; H3 1.43 0.67 2.67; C4 2.09 1.21 0.69; C5 3.49 1.10 1.19; H6 3.73 0.13 1.66; C7 4.12 2.27 1.93; H8 4.38 2.05 2.99; H9 5.27 2.36 1.54; C10 3.49 3.63 1.80; H11 3.78 4.33 2.60; C12 2.13 3.78 1.29; C13 0.98 3.59 2.27; H14 0.28 4.44 2.21; H15 1.39 3.58 3.30; C16 0.16 2.31 2.01; H17 -0.47 2.48 1.12; H18 -0.52 2.12 2.86; Rh(s) -1.56 0.28 0.04; Rh(s) 0.53 -1.49 0.07; Rh(s) 1.93 0.31 -1.18; Rh(s) 2.18 2.85 -0.54; Rh(s) 4.39 1.12 -0.69; Rh(s) 4.76 3.67 0.12; Rh(s) 2.52 5.38 0.06"}}, "run_times": ["a search for a fragment's poses with the learned potential PET-MAD (90 atoms): 1,181 s on 16 vCPUs (Intel Xeon).", "a search for a step's saddles with the learned potential PET-MAD (90 atoms): 1,122 s on 16 vCPUs (AMD EPYC).", "rev-vdW-DF2 search for a saddle and its ends in our DFT code, with the learned potential PET-MAD choosing the steps (90 atoms): 2,167 s on 16 vCPUs (Intel Xeon).", "rev-vdW-DF2 relaxation of a slab in our DFT code (72 atoms): 34 s on 16 vCPUs (AMD EPYC).", "rev-vdW-DF2 single point on a slab in our DFT code, with a search for lower electronic states, 3 runs (72 to 90 atoms): 25 to 665 s each on 16 vCPUs (AMD EPYC, Intel Xeon).", "r²SCAN+rVV10 single point on a slab in our DFT code, with a search for lower electronic states, 2 runs (72 to 90 atoms): 122 to 656 s each on 16 vCPUs (AMD EPYC, Intel Xeon).", "optB88-vdW single point on a slab in our DFT code, with a search for lower electronic states, 2 runs (72 to 90 atoms): 38 to 54 s each on 16 vCPUs (AMD EPYC).", "RPBE single point on a slab in our DFT code, with a search for lower electronic states, 2 runs (72 to 90 atoms): 29 to 85 s each on 16 vCPUs (AMD EPYC, Intel Xeon).", "searches for saddles and their ends with a learned potential, and not DFT (90 atoms): 41 s on one shared H100.", "rev-vdW-DF2 force constants of an adsorbate by finite differences in our DFT code, 3 runs (90 atoms): 777 to 1,959 s each on 16 vCPUs (AMD EPYC, Intel Xeon)."]}